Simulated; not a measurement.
{"series": "Ions by the loss of OH from GaFₙ(OH), in the gas", "what_changes": "the number of F ligands, n", "about": "These values are gathered from the members' own records, and the series may have further members that aren't given here. A pair of members is compared in the methods that have both. The methods disagree on it if two put it in opposite orders, each by more than any stated margin, and it's otherwise too close to tell if one is within that margin. Signs are counted likewise. A percentage is null where the mean size is within the margin. Agreement between methods doesn't show that they're right.", "quantities": [{"quantity": "the threshold at 0 K of dissociative attachment, with the electron on what is lost, in eV", "methods_and_checks": ["A threshold is the least energy that an electron has to bring for the parts at rest, with no barrier or resonance calculated, and a negative one means that the step gives out energy. Single points in PySCF, in a triple-zeta basis with diffuse functions (quadruple zeta for CCSD(T)), on ωB97X-D3(BJ) structures, with a shared spin–orbit shift and, unless the value is vertical, zero-point energy. A member may never have been made. Each ion has the lowest form that any start reached. Other isomers weren't searched for, and may lie lower. Thresholds of attachment aren't checked against measurements."], "members": [{"member": "e⁻ + Ga(OH) → Ga + OH⁻", "ωB97M-V": 2.95, "PBE0-D3(BJ)": 2.96, "r²SCAN-D4": 3.01, "B2GP-PLYP-D3(BJ)": 2.96, "CCSD(T)": 2.93}, {"member": "e⁻ + GaF(OH) → GaF + OH⁻", "ωB97M-V": 0.1, "PBE0-D3(BJ)": 0.31, "r²SCAN-D4": 0.42, "B2GP-PLYP-D3(BJ)": 0.19, "CCSD(T)": 0.13}, {"member": "e⁻ + GaF2(OH) → GaF2 + OH⁻", "ωB97M-V": 2.47, "PBE0-D3(BJ)": 2.48, "r²SCAN-D4": 2.45, "B2GP-PLYP-D3(BJ)": 2.51, "CCSD(T)": 2.58}], "agreement": {"margin": 0.05, "all methods": {"on_each_member's_sign": {"agree": 3, "disagree": 0}, "on_each_pair's_order": {"agree": 3, "disagree": 0}}, "PBE0-D3(BJ) against ωB97M-V": {"on_each_member's_sign": {"agree": 3, "disagree": 0}, "on_each_pair's_order": {"agree": 3, "disagree": 0}, "mean_difference": 0.0767, "mean_absolute_difference_as_percent_of_the_mean_size": 4.2, "mean_absolute_difference_in_changes_between_members_as_percent_of_their_mean_size": 7.0}, "r²SCAN-D4 against ωB97M-V": {"on_each_member's_sign": {"agree": 3, "disagree": 0}, "on_each_pair's_order": {"agree": 3, "disagree": 0}, "mean_difference": 0.12, "mean_absolute_difference_as_percent_of_the_mean_size": 7.2, "mean_absolute_difference_in_changes_between_members_as_percent_of_their_mean_size": 11.9}, "B2GP-PLYP-D3(BJ) against ωB97M-V": {"on_each_member's_sign": {"agree": 3, "disagree": 0}, "on_each_pair's_order": {"agree": 3, "disagree": 0}, "mean_difference": 0.0467, "mean_absolute_difference_as_percent_of_the_mean_size": 2.5, "mean_absolute_difference_in_changes_between_members_as_percent_of_their_mean_size": 2.8}, "CCSD(T) against ωB97M-V": {"on_each_member's_sign": {"agree": 3, "disagree": 0}, "on_each_pair's_order": {"agree": 3, "disagree": 0}, "mean_difference": 0.04, "mean_absolute_difference_as_percent_of_the_mean_size": 2.9, "mean_absolute_difference_in_changes_between_members_as_percent_of_their_mean_size": 4.6}}}, {"quantity": "the threshold at 0 K of dissociative ionisation, in eV", "methods_and_checks": ["A threshold is the least energy that an electron has to bring for the parts at rest, with no barrier or resonance calculated, and a negative one means that the step gives out energy. Single points in PySCF, in a triple-zeta basis with diffuse functions (quadruple zeta for CCSD(T)), on ωB97X-D3(BJ) structures, with a shared spin–orbit shift and, unless the value is vertical, zero-point energy. A member may never have been made. Each ion has the lowest form that any start reached. Other isomers weren't searched for, and may lie lower. The check that follows covers only the members that are marked as within it. On 16 measured thresholds of dissociative ionisation (of halomethanes, three hydrides and three carbonyls), ωB97M-V is off by a mean of 0.25 eV (2.1%), which passes the limit of 3% that was set beforehand, as do its trends."], "members": [{"member": "e⁻ + Ga(OH) → Ga⁺ + OH + 2 e⁻", "ωB97M-V": 10.57, "PBE0-D3(BJ)": 10.58, "r²SCAN-D4": 10.78, "B2GP-PLYP-D3(BJ)": 10.65, "CCSD(T)": 10.68}, {"member": "e⁻ + GaF(OH) → GaF⁺ + OH + 2 e⁻", "ωB97M-V": 12.43, "PBE0-D3(BJ)": 12.38, "r²SCAN-D4": 12.51, "B2GP-PLYP-D3(BJ)": 12.44, "CCSD(T)": 12.52}, {"member": "e⁻ + GaF2(OH) → GaF2⁺ + OH + 2 e⁻", "ωB97M-V": 13.43, "PBE0-D3(BJ)": 13.36, "r²SCAN-D4": 13.45, "B2GP-PLYP-D3(BJ)": 13.48, "CCSD(T)": 13.59}], "agreement": {"margin": 0.05, "all methods": {"on_each_member's_sign": {"agree": 3, "disagree": 0}, "on_each_pair's_order": {"agree": 3, "disagree": 0}}, "PBE0-D3(BJ) against ωB97M-V": {"on_each_member's_sign": {"agree": 3, "disagree": 0}, "on_each_pair's_order": {"agree": 3, "disagree": 0}, "mean_difference": -0.0367, "mean_absolute_difference_as_percent_of_the_mean_size": 0.4, "mean_absolute_difference_in_changes_between_members_as_percent_of_their_mean_size": 2.8}, "r²SCAN-D4 against ωB97M-V": {"on_each_member's_sign": {"agree": 3, "disagree": 0}, "on_each_pair's_order": {"agree": 3, "disagree": 0}, "mean_difference": 0.103, "mean_absolute_difference_as_percent_of_the_mean_size": 0.9, "mean_absolute_difference_in_changes_between_members_as_percent_of_their_mean_size": 6.6}, "B2GP-PLYP-D3(BJ) against ωB97M-V": {"on_each_member's_sign": {"agree": 3, "disagree": 0}, "on_each_pair's_order": {"agree": 3, "disagree": 0}, "mean_difference": 0.0467, "mean_absolute_difference_as_percent_of_the_mean_size": 0.4, "mean_absolute_difference_in_changes_between_members_as_percent_of_their_mean_size": 2.4}, "CCSD(T) against ωB97M-V": {"on_each_member's_sign": {"agree": 3, "disagree": 0}, "on_each_pair's_order": {"agree": 3, "disagree": 0}, "mean_difference": 0.12, "mean_absolute_difference_as_percent_of_the_mean_size": 1.0, "mean_absolute_difference_in_changes_between_members_as_percent_of_their_mean_size": 2.4}}}, {"quantity": "the threshold at 0 K of dissociative attachment, with the electron on what remains, in eV", "methods_and_checks": ["A threshold is the least energy that an electron has to bring for the parts at rest, with no barrier or resonance calculated, and a negative one means that the step gives out energy. Single points in PySCF, in a triple-zeta basis with diffuse functions (quadruple zeta for CCSD(T)), on ωB97X-D3(BJ) structures, with a shared spin–orbit shift and, unless the value is vertical, zero-point energy. A member may never have been made. Each ion has the lowest form that any start reached. Other isomers weren't searched for, and may lie lower. Thresholds of attachment aren't checked against measurements."], "members": [{"member": "e⁻ + Ga(OH) → Ga⁻ + OH", "note": "One determinant may give only part of the spin–orbit lowering of the free Ga⁻, so thresholds that produce it may be too high.", "ωB97M-V": 4.48, "PBE0-D3(BJ)": 4.21, "r²SCAN-D4": 4.2, "B2GP-PLYP-D3(BJ)": 4.53, "CCSD(T)": 4.46}, {"member": "e⁻ + GaF2(OH) → GaF2⁻ + OH", "ωB97M-V": 1.24, "PBE0-D3(BJ)": 1.27, "r²SCAN-D4": 1.3, "B2GP-PLYP-D3(BJ)": 1.41, "CCSD(T)": 1.45}], "agreement": {"margin": 0.05, "all methods": {"on_each_member's_sign": {"agree": 2, "disagree": 0}, "on_each_pair's_order": {"agree": 1, "disagree": 0}}, "PBE0-D3(BJ) against ωB97M-V": {"on_each_member's_sign": {"agree": 2, "disagree": 0}, "on_each_pair's_order": {"agree": 1, "disagree": 0}, "mean_difference": -0.12, "mean_absolute_difference_as_percent_of_the_mean_size": 5.2, "mean_absolute_difference_in_changes_between_members_as_percent_of_their_mean_size": 9.3}, "r²SCAN-D4 against ωB97M-V": {"on_each_member's_sign": {"agree": 2, "disagree": 0}, "on_each_pair's_order": {"agree": 1, "disagree": 0}, "mean_difference": -0.11, "mean_absolute_difference_as_percent_of_the_mean_size": 5.9, "mean_absolute_difference_in_changes_between_members_as_percent_of_their_mean_size": 10.5}, "B2GP-PLYP-D3(BJ) against ωB97M-V": {"on_each_member's_sign": {"agree": 2, "disagree": 0}, "on_each_pair's_order": {"agree": 1, "disagree": 0}, "mean_difference": 0.11, "mean_absolute_difference_as_percent_of_the_mean_size": 3.8, "mean_absolute_difference_in_changes_between_members_as_percent_of_their_mean_size": 3.7}, "CCSD(T) against ωB97M-V": {"on_each_member's_sign": {"agree": 2, "disagree": 0}, "on_each_pair's_order": {"agree": 1, "disagree": 0}, "mean_difference": 0.095, "mean_absolute_difference_as_percent_of_the_mean_size": 4.0, "mean_absolute_difference_in_changes_between_members_as_percent_of_their_mean_size": 7.1}}}]}